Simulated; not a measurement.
{"formula": "Sr3Zn3Ga2", "space_group": "Cmcm", "property": "orbital make-up of the electronic states", "method": {"name": "r²SCAN, with Löwdin's projections of the states", "program": "our DFT code", "known_error": "In our tests on 61 crystals, our DFT code and VASP agreed within 0.05 eV on a centre and 1 point on a share nine times in ten, but another choice of orbitals often changes a share by 10 to 60% of itself, and typically moves a centre by 0.1 eV, or by 0.3 for an early metal's d and 0.7 for a metal's p."}, "notes": ["Our DFT code projects the states on free atoms' orbitals, made orthogonal by Löwdin's method, and our own script averages over energy, so counts and shares are approximate.", "A shell's centre is the mean energy of the middle 80% of its filled states, over all its element's atoms, and its marks are the means around their 10% and 90% points. Its count includes its share of the bonds, so a formally empty shell has one too.", "In our tests against measurement (in arXiv:1505.05245 and arXiv:2007.11150), r²SCAN put the d states of Zn and Cd 1.6 to 3.2 eV too high.", "Energies are from the Fermi level, and states are counted down to −17 eV. A shell may have gaps between its marks, so its centre is a mean and needn't be a level. Weight in a distant band can pull a mark far out, and the centre too.", "Densities of states are of both spins, and are converged to about 5%, except beside narrow peaks and in dips. Those at the Fermi level are averaged over about 0.1 eV, so beside a steep edge they take in its tail.", "The rest of the states lies in shells that aren't named, such as most elements' outer s, or in no orbital, as between the atoms. Most metals' empty p shells aren't projected on, so their neighbours' counts and shares take in part of that weight.", "The empty d shell of Sr is projected on for the shares, and not for the counts.", "The d shell of Sr is wide enough to take in part of the neighbours' states, so its weight at the Fermi level can be too high."], "structure": {"cell": {"a": 4.665, "b": 11.101, "c": 15.699}, "sites": [["Sr", "4c", 0, 0.0938, 0.25], ["Sr", "8f", 0, 0.3934, 0.0997], ["Zn", "4c", 0, 0.7903, 0.25], ["Zn", "8f", 0, 0.1119, 0.0398], ["Ga", "8f", 0, 0.3085, 0.6022]], "relaxed_in": "r²SCAN", "starting_structure": "a calculated one from the Alexandria database"}, "values": {"filled_shells": {"Zn 3d": {"electrons_per_atom": 10.0, "centre_eV": -7.27, "lower_mark_eV": -7.5, "upper_mark_eV": -7.0}, "Ga 4s": {"electrons_per_atom": 1.7, "centre_eV": -5.97, "lower_mark_eV": -7.8, "upper_mark_eV": -2.4}, "Ga 4p": {"electrons_per_atom": 3.4, "centre_eV": -1.71, "lower_mark_eV": -4.7, "upper_mark_eV": -0.3}}, "states_at_the_fermi_level_per_eV_per_atom": 0.49, "mean_states_per_eV_per_atom_in_ranges_from_the_fermi_level": {"−1.5 to 0 eV": 0.55, "−0.3 to 0 eV": 0.55, "0 to 0.3 eV": 0.43, "0 to 1.5 eV": 0.46}, "shares_at_the_fermi_level_percent": {"Sr 4d": 47, "Ga 4p": 31, "Ga 4s": 1, "Zn 3d": 1, "the rest": 20}, "states_at_the_fermi_level_per_eV_per_atom_of_its_element": {"Sr 4d": 0.61, "Zn 3d": 0.009, "Ga 4s": 0.022, "Ga 4p": 0.61}}, "ground_state": {"method": "r²SCAN", "program": "our DFT code", "energy_above_hull_meV_per_atom": 18, "magnetic_order": "none"}, "notes_on_the_results": {"notes": ["Within 1.5 eV of the Fermi level the density of states, per eV and atom and averaged over about 0.1 eV, is highest (0.74) at −0.75 eV. It stays above half of that from −1.78 to +0.78 eV, which reaches beyond those 1.5 eV. Within 1.5 eV of the Fermi level it is lowest (0.31) at +0.95 eV."]}, "run_times": {"this_property": ["Our DFT code, r²SCAN single point with density of states, 2 runs (16 atoms, 192 k-points, 1,125-point k-mesh for the density of states): 61 s each on 16 vCPUs (AMD EPYC).", "Of these, the runs added for the analysis of the shells (methods run: r²SCAN) used 16 vCPU-minutes.", "Of these, the runs added for the analysis of the Fermi level (methods run: r²SCAN) used 16 vCPU-minutes.", "A calculation may also rest on runs that weren't added for it."]}}